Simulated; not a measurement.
{"formula": "NbRh", "space_group": "P4/mmm", "property": "surface energy and work function", "of": {"face": "(0 0 1)", "terminations": ["Nb, with Rh at 1.92 Å beneath it as cut", "Rh, with Nb at 1.93 Å beneath it as cut"]}, "method": {"name": "r²SCAN on a slab", "program": "dft", "known_error": "In our r²SCAN tests, work functions were 0.2 eV too low on average and up to 0.7 (37 faces of 16 crystals), and five elements' mean surface energies within 21% of measurement; compounds' are untested."}, "notes": ["The surface stress is rough: in our test on one face of a metal, it went from 0.8 to 1.9 N/m with the mesh and the thickness.", "The cut breaks 49.3 Nb–Rh (2.79 Å) bonds per nm², for the two new faces together.", "The slab's two sides differ, so its energy and stress are their means, and any pair of numbers is in the order of the terminations.", "The slab is bare and stoichiometric. A learned potential (PET-OMat) chose its cut and starting positions, from which r²SCAN relaxed it, with its middle held. A reconstruction may have been missed, and no other thickness was tried."], "values": {"mean_surface_energy_J_per_m2": 2.79, "work_function_eV": [4.73, 4.35], "mean_tensile_surface_stress_averaged_over_directions_N_per_m": 2.4, "outer_atoms_move_out_from_slab_middle_A": [{"Nb": -0.05}, {"Rh": -0.15}]}, "structure": {"cell": {"a": 2.849, "c": 3.851}, "sites": [["Nb", "1a", 0, 0, 0], ["Rh", "1d", 0.5, 0.5, 0.5]], "relaxed_in": "r²SCAN", "starting_structure": "a measured one from the Crystallography Open Database", "slab": {"atoms": 8, "thickness_A": 15.4, "surface_cell": {"a": 2.85, "b": 2.85, "gamma": 90.0}}}, "ground_state": {"method": "r²SCAN", "program": "dft", "energy_above_hull_meV_per_atom": 0, "magnetic_order": "none"}, "notes_on_the_results": {"notes": ["Another cut of this face gives 2.7 J/m²."]}, "run_times": {"this_property": ["The learned potential PET-OMat, first guess at the structure, which DFT may not use (2 atoms): 10 s on 4 vCPUs (AMD EPYC).", "The learned potential PET-OMat, screening and relaxations of candidate slabs, 3 runs (at most 112 atoms): from 16 s (1 face) to 63 s (12 faces) on 16 vCPUs (AMD EPYC), summing to 97 s.", "r²SCAN relaxation in a fixed cell, 4 runs (cell with vacuum, 4 steps): from 37 s (14 atoms, 104 k-points) to 64 s (10 atoms, 130 k-points) on 16 vCPUs (AMD EPYC), summing to 3.4 min.", "r²SCAN relaxation in a fixed cell (8 atoms, 169 k-points, cell with vacuum, 5 steps): 1.9 min on 4 vCPUs (Intel Xeon).", "r²SCAN single point, 3 runs (cell with vacuum): from 20 s (16 atoms, 190 k-points) to 30 s (20 atoms, 152 k-points) on 16 vCPUs (AMD EPYC), summing to 71 s.", "r²SCAN single point, 7 runs: from 11 s (2 atoms, 6,137 k-points) to 88 s (10 atoms, 285 k-points, cell with vacuum) on 4 vCPUs, summing to 4.0 min.", "Together these used 2.1 vCPU-hours.", "These runs were for 5 cuts of its faces together."]}}